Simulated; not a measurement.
{"material": "amorphous Si₆₈B₁₇Al₉Ba₆ oxynitride with 21% N", "family": "silicate glasses and oxynitrides", "design": {"base": "Si", "second": "Al", "second_percent": 9, "third": "Ba", "third_percent": 6, "fourth": "B", "fourth_percent": 17, "nitrogen": 21}, "nominal_atomic_percent": {"Al": 3.41, "B": 6.44, "Ba": 2.27, "N": 13.04, "O": 49.05, "Si": 25.78}, "method": "One cell of this glass, which learned potentials quenched from the melt and DFT then relaxed. One cell's values scatter about the glass's. Springs kept the hot anions from pairing. So fast a quench leaves more disorder than a real glass has, and the composition may really crystallise or unmix. VASP then calculated the cells in r²SCAN+rVV10 at one k-point, without spin. A learned potential proposes how the ions follow a strain or a field, and directions in which it slides are pinned. That can leave one cell's modulus a fifth too high. The moduli are Voigt's averages, an upper bound. Neighbours are counted within 1.32 times the cation's usual distance to its three nearest anions, and their means are over the cations. The mean bond length averages each kind of bond's median. The formation energy is from the elements' crystals and molecules, with no correction. The electrons' responses are plain r²SCAN's. The spectrum is of independent electrons on a finer mesh, with the empty bands raised by HSE06's shift. Tauc's line is fitted where α is 30,000 to 200,000 per cm, and no gap is given where it ends well below the cells' lowest transitions. The index is at 633 nm, from ε∞ in a finite field, with that spectrum's dispersion.", "check_against_measurements": {"summary": "Against measurements on dense films and bulk glasses of oxides and oxynitrides, this method's mean error, and its root-mean-square error in a change, were: density 1% low and 5% (45 cases); Young's modulus 18% low and 21% (29 cases); index 1% high and 3% (34 cases); dielectric constant κ 3% low and 37% (76 cases); Tauc gap 13% low and 23% (31 cases, and 1 with no value). Over amorphous materials of all sorts, they were 1% high and 2% for 50 bond lengths, and 1% high and 13% for 53 coordination numbers. No formation energy or thermal conductivity was compared.", "properties": {"density": {"bar": "met", "least_change_taken_as_resolved": "12%"}, "Young's modulus": {"bar": "missed, with an error in a change of 21% (23% among films), against a bar of 11% and 64% for predicting no change", "least_change_taken_as_resolved": "26%"}, "refractive index": {"bar": "missed, with an error in a change of 4.1% among films, against a bar of 3.5% and 19% for predicting no change", "least_change_taken_as_resolved": "7%"}, "dielectric constant κ": {"bar": "missed, with an error in a change of 37% (45% among films), against a bar of 15% and 90% for predicting no change", "least_change_taken_as_resolved": "57%"}, "Tauc gap": {"bar": "missed, with an error in a change of 23%, against a bar of 9% and 39% for predicting no change", "least_change_taken_as_resolved": "26%"}, "mean bond length": {"bar": "missed, with an error in a change of 2.7% among films, against a bar of 2% and 22% for predicting no change", "least_change_taken_as_resolved": "4%"}, "mean coordination number": {"bar": "missed, with an error in a change of 13% (15% among films), against a bar of 10% and 69% for predicting no change", "least_change_taken_as_resolved": "17%"}}}, "caution": "Some of these results are doubtful; see the notes after them.", "atoms_in_the_cell": {"Al": 3, "B": 6, "Ba": 2, "N": 13, "O": 48, "Si": 26}, "density_g_per_cm3": 2.611, "youngs_modulus_gpa": 77.164, "mean_coordination": 4.027, "mean_bond_length_angstrom": 1.762, "formation_energy_ev_per_atom": -2.445, "bulk_modulus_gpa": 50.22, "shear_modulus_gpa": 31.017, "failures": [], "structure_from_the_learned_potential": {"cubic_cell_side_angstrom": 11.049, "positions_angstrom": {"Al": [[4.711, 6.394, 9.826], [0.15, 2.084, 1.853], [10.815, 6.469, 8.938]], "B": [[1.377, 10.445, 4.236], [3.337, 9.691, 8.532], [8.509, 8.799, 4.381], [4.596, 2.246, 6.764], [2.729, 5.068, 3.223], [0.658, 1.899, 4.78]], "Ba": [[7.27, 1.367, 5.399], [6.901, 7.057, 2.188]], "N": [[0.69, 9.58, 3.269], [7.638, 4.623, 1.449], [5.326, 4.893, 10.615], [0.595, 6.875, 7.293], [7.338, 8.195, 4.702], [5.69, 2.72, 0.575], [5.064, 5.39, 5.363], [0.156, 8.327, 9.285], [0.454, 2.698, 3.605], [5.409, 10.152, 5.65], [0.593, 0.419, 4.911], [9.321, 9.998, 4.822], [5.451, 1.703, 7.688]], "O": [[2.788, 9.874, 1.368], [5.725, 7.605, 10.697], [9.33, 10.892, 2.234], [3.047, 6.603, 10.404], [7.022, 5.08, 7.414], [0.326, 5.138, 5.087], [1.89, 4.547, 7.17], [10.001, 4.725, 2.748], [0.054, 9.602, 6.842], [1.484, 5.118, 2.723], [3.124, 4.029, 4.037], [8.638, 3.111, 7.534], [7.822, 0.663, 0.165], [0.837, 2.532, 5.999], [3.205, 2.217, 7.225], [3.631, 6.137, 3.149], [9.739, 0.878, 6.784], [4.516, 8.024, 4.773], [6.955, 1.198, 2.511], [9.334, 10.006, 10.093], [9.934, 1.854, 9.417], [5.402, 3.277, 3.194], [8.096, 3.315, 3.965], [3.377, 0.002, 8.752], [4.867, 2.647, 5.502], [9.29, 2.326, 1.778], [4.818, 9.71, 2.969], [7.924, 0.664, 8.527], [2.855, 4.127, 0.304], [0.542, 2.52, 0.208], [9.131, 8.422, 3.108], [5.15, 10.134, 0.411], [1.038, 0.631, 1.822], [6.812, 9.751, 9.607], [6.015, 7.518, 6.875], [0.652, 5.443, 10.146], [2.387, 9.091, 7.778], [2.728, 10.251, 4.505], [3.765, 2.38, 9.843], [7.653, 3.885, 9.812], [0.67, 0.068, 9.896], [2.504, 6.532, 5.486], [4.6, 5.9, 8.138], [0.246, 9.345, 0.706], [4.3, 8.931, 9.136], [9.358, 5.547, 8.639], [4.333, 1.021, 2.091], [1.22, 2.429, 8.683]], "Si": [[1.275, 5.78, 6.258], [6.757, 4.104, 0.127], [4.093, 1.422, 8.609], [0.414, 1.702, 9.901], [5.707, 5.911, 6.989], [1.703, 2.956, 7.256], [10.436, 10.722, 5.918], [9.107, 1.667, 8.079], [10.912, 9.691, 10.206], [6.092, 8.605, 5.687], [4.695, 3.896, 4.514], [2.111, 5.383, 10.683], [0.265, 4.406, 3.64], [4.361, 3.524, 10.851], [8.336, 0.973, 1.648], [5.594, 2.073, 2.101], [4.236, 10.493, 1.681], [5.485, 9.126, 10.234], [1.233, 10.122, 1.713], [0.852, 8.492, 7.747], [4.266, 9.733, 4.512], [8.611, 3.84, 2.574], [7.982, 10.816, 9.867], [3.906, 6.515, 4.738], [8.193, 4.475, 8.394], [10.022, 9.797, 3.246]]}}, "structure_relaxed_by_dft": {"cubic_cell_side_angstrom": 11.014, "positions_angstrom": {"Al": [[4.688, 6.388, 9.808], [0.161, 2.074, 1.851], [10.775, 6.455, 8.922]], "B": [[1.384, 10.412, 4.21], [3.326, 9.642, 8.499], [8.479, 8.764, 4.373], [4.606, 2.224, 6.745], [2.728, 5.058, 3.192], [0.662, 1.893, 4.76]], "Ba": [[7.252, 1.333, 5.389], [6.864, 7.03, 2.197]], "N": [[0.689, 9.535, 3.262], [7.598, 4.598, 1.455], [5.304, 4.882, 10.585], [0.596, 6.834, 7.282], [7.319, 8.158, 4.714], [5.663, 2.697, 0.566], [5.05, 5.386, 5.347], [0.156, 8.304, 9.252], [0.468, 2.694, 3.588], [5.397, 10.127, 5.651], [0.605, 0.418, 4.891], [9.283, 9.981, 4.792], [5.44, 1.684, 7.68]], "O": [[2.789, 9.812, 1.366], [5.715, 7.587, 10.686], [9.291, 10.837, 2.193], [3.028, 6.593, 10.404], [6.974, 5.062, 7.409], [0.332, 5.127, 5.068], [1.923, 4.526, 7.128], [9.966, 4.716, 2.738], [0.044, 9.551, 6.805], [1.481, 5.109, 2.69], [3.118, 4.025, 4.023], [8.628, 3.123, 7.495], [7.783, 0.677, 0.146], [0.814, 2.528, 5.984], [3.189, 2.174, 7.192], [3.634, 6.128, 3.119], [9.728, 0.884, 6.758], [4.511, 8.008, 4.754], [6.924, 1.181, 2.503], [9.295, 9.979, 10.062], [9.899, 1.852, 9.391], [5.387, 3.269, 3.178], [8.079, 3.29, 3.966], [3.374, 10.998, 8.747], [4.863, 2.643, 5.489], [9.264, 2.317, 1.774], [4.847, 9.68, 2.953], [7.899, 0.671, 8.469], [2.838, 4.113, 0.315], [0.548, 2.52, 0.213], [9.096, 8.381, 3.088], [5.135, 10.133, 0.392], [1.04, 0.615, 1.814], [6.779, 9.73, 9.543], [5.984, 7.51, 6.893], [0.627, 5.432, 10.141], [2.38, 9.059, 7.732], [2.744, 10.235, 4.454], [3.734, 2.377, 9.808], [7.632, 3.851, 9.782], [0.67, 0.067, 9.865], [2.495, 6.533, 5.457], [4.545, 5.884, 8.124], [0.231, 9.299, 0.711], [4.28, 8.874, 9.113], [9.309, 5.552, 8.62], [4.292, 1.019, 2.103], [1.218, 2.426, 8.652]], "Si": [[1.283, 5.762, 6.236], [6.729, 4.081, 0.127], [4.071, 1.409, 8.584], [0.418, 1.702, 9.871], [5.665, 5.901, 6.984], [1.705, 2.94, 7.223], [10.411, 10.687, 5.888], [9.088, 1.678, 8.041], [10.874, 9.657, 10.175], [6.085, 8.588, 5.7], [4.692, 3.889, 4.5], [2.087, 5.378, 10.682], [0.269, 4.397, 3.622], [4.343, 3.514, 10.817], [8.302, 0.971, 1.634], [5.565, 2.06, 2.091], [4.228, 10.459, 1.677], [5.469, 9.099, 10.2], [1.235, 10.065, 1.712], [0.848, 8.453, 7.714], [4.276, 9.712, 4.496], [8.582, 3.825, 2.568], [7.948, 10.794, 9.815], [3.896, 6.508, 4.712], [8.157, 4.468, 8.372], [9.987, 9.754, 3.219]]}}, "notes_on_the_results": {"known_limit": "Over the 6 cells of amorphous Si₆₈B₁₇Al₉Ba₆ oxynitride with 21% N, 7 of the 38 B atoms have only two neighbours. The learned potential's fast quench often leaves such atoms, so boron's coordination here, and the properties that depend on it, needn't be a real glass's."}, "run_times": ["melt and quench on the learned potential PET-MAD-S 1.6, 6 runs (98 to 100 atoms): 7,029 to 7,538 s each on 4 vCPUs (AMD EPYC).", "r²SCAN+rVV10 relaxation in VASP, 6 runs (98 to 100 atoms): 407 to 1,077 s each on 16 vCPUs (AMD EPYC, Intel Xeon).", "r²SCAN response to a field in VASP, 4 runs (98 to 100 atoms): 693 to 2,227 s each on 16 vCPUs (AMD EPYC, Intel Xeon).", "r²SCAN+rVV10 force constants in VASP, 4 runs (98 to 100 atoms): 488 to 775 s each on 16 vCPUs (AMD EPYC, Intel Xeon).", "r²SCAN+rVV10 elastic constants in VASP, 6 runs (98 to 100 atoms): 681 to 1,216 s each on 16 vCPUs (AMD EPYC, Intel Xeon).", "HSE06 levels in VASP, 4 runs (98 to 100 atoms): 125 to 272 s each on 16 vCPUs (AMD EPYC).", "r²SCAN optical spectrum in VASP, 4 runs (98 to 100 atoms): 367 to 749 s each on 16 vCPUs (AMD EPYC, Intel Xeon).", "r²SCAN response to a field in VASP (again, by damped steps, as the Born charges had missed their sum rule) (100 atoms): 2,161 s on 16 vCPUs (AMD EPYC)."]}